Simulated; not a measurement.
{"formula": "K5NaCe2(SO4)6", "space_group": "C2/m", "property": "phonon spectrum", "method": {"name": "harmonic phonons by finite displacements in r²SCAN+U", "program": "The DFT code for the forces and phonopy 4.13 for the interpolation, with our own scripts for the force constants and sums", "known_error": "In our tests of r²SCAN on magnetic insulators, mostly with a U, the highest optical frequency at Γ, without any longitudinal shift, was typically 1% from the measured one and at worst 35% (17 crystals), and the entropy, which lacks the spins' part, up to 22% too low (4)."}, "notes": ["The force constants are from frozen waves at 6 distinct wavevectors, on a superlattice that is at least 15 Å across.", "Its magnetic state has less symmetry than its space group, as has any distortion that comes with it, which can split modes, and where it makes two kinds of one named point, the softer is listed.", "The LO–TO splitting is from Born charges and ε∞ found by perturbation theory with PBEsol+U, on the crystal as relaxed in PBEsol+U, with a U of 4 eV on Ce, so the longitudinal modes and the highest frequency are less sure than the rest.", "The optical frequencies at Γ are without the shift of the longitudinal modes.", "The sums over the modes are given whether or not the crystal survives to each temperature, and leave out anharmonicity, thermal expansion and the spins' part.", "An instability between the calculated wavevectors could be missed, as could a weak one to a uniform strain.", "The Debye temperature is that of a Debye spectrum with the same mean frequency, and can lie far from the usual one, which rests on the sound waves.", "The dispersion's lines are in the reciprocal axes of the conventional cell, and run from Γ up to the wave that doubles the primitive cell. A point with * is interpolated, which is least sure for the lowest branches, and can make a real mode imaginary. At ζ = 0 the longitudinal modes have their shift for that direction. Only the lowest and the highest modes are listed, and … stands for the rest.", "Wavevectors q are in the reciprocal axes of the conventional cell. After ≡ comes the shortest equivalent one.", "The remaining notes are on the crystal's structure and ground state.", "In our tests on UO₂, CeO₂ and CeF₃, the gap in r²SCAN+U was about 1 to 3 eV too narrow (against the measured gaps in Chen and Kaltsoyannis, J. Phys. Chem. C 126, 11426, 2022; Lukens et al., Chemical Science, 2023; and Itoh et al., Journal of Luminescence, 2009).", "r²SCAN+U can choose the wrong magnetic order, or give one to a crystal that really has none."], "caution": "Some of these results are doubtful; see the notes after them.", "structure": {"cell": {"a": 9.212, "b": 16.353, "c": 7.726, "beta": 110.73}, "sites": [["K", "2a", 0, 0, 0], ["K", "8j", 0.2235, 0.3441, 0.6189], ["Na", "2c", 0, 0, 0.5], ["Ce", "4g", 0, 0.3571, 0], ["S", "4i", 0.4032, 0, 0.6928], ["S", "8j", 0.1256, 0.1649, 0.8167], ["O", "4i", 0.2687, 0, 0.5214], ["O", "4i", 0.3569, 0, 0.8599], ["O", "8j", -0.0011, 0.4253, 0.7061], ["O", "8j", 0.0174, 0.1, 0.7208], ["O", "8j", 0.0357, 0.2412, 0.8095], ["O", "8j", 0.2143, 0.1407, 0.011], ["O", "8j", 0.2435, 0.1805, 0.7291]], "relaxed_in": "r²SCAN+U (U = 1 eV on Ce)", "starting_structure": "a measured one from the Crystallography Open Database"}, "values": {"has_imaginary_modes": false, "highest_frequency_cm-1": 1245, "optical_frequencies_at_gamma_cm-1": [37, 55, 81, 83, 86, 92, 95, 96, 98, 101, 104, 109, 110, 114, 114, 117, 120, 120, 123, 125, 130, 133, 135, 138, 140, 143, 145, 146, 152, 153, 154, 158, 161, 164, 166, 169, 170, 172, 173, 175, 176, 182, 184, 185, 188, 191, 194, 199, 199, 200, 203, 208, 215, 222, 223, 233, 234, 421, 424, 431, 432, 436, 442, 467, 472, 473, 475, 476, 496, 580, 588, 590, 593, 593, 603, 605, 607, 615, 618, 619, 619, 624, 636, 638, 638, 647, 650, 974, 974, 985, 986, 988, 991, 1049, 1060, 1064, 1066, 1078, 1078, 1083, 1096, 1100, 1104, 1116, 1162, 1175, 1175, 1180, 1184, 1207, 1232], "highest_longitudinal_frequency_at_gamma_cm-1": 1239, "frequencies_at_zone_boundary_cm-1": {"q = (0, 0, 1/2)": [32, 53, 54, 66, 70, 74, 80, 80, 91, 93, 94, 104, 104, 109, 109, 110, 111, 117, 120, 120, 122, 125, 126, 129, 130, 133, 136, 139, 142, 146, 148, 151, 152, 152, 153, 158, 159, 163, 168, 171, 172, 175, 176, 177, 177, 181, 184, 191, 191, 193, 196, 200, 205, 206, 222, 222, 223, 236, 238, 247, 424, 426, 428, 429, 432, 447, 467, 470, 473, 475, 479, 495, 582, 584, 592, 594, 598, 600, 606, 609, 612, 617, 620, 622, 628, 636, 640, 645, 646, 649, 974, 975, 985, 986, 989, 991, 1058, 1060, 1068, 1070, 1074, 1076, 1080, 1097, 1102, 1114, 1140, 1143, 1174, 1176, 1187, 1197, 1226, 1229], "q = (1, 0, 0) ≡ (0, 1, 0)": [35, 43, 45, 57, 63, 69, 72, 84, 86, 88, 96, 97, 102, 107, 110, 113, 114, 118, 119, 121, 123, 124, 127, 130, 130, 131, 134, 140, 146, 146, 147, 150, 154, 154, 156, 161, 162, 167, 169, 171, 172, 173, 174, 175, 180, 182, 186, 187, 190, 194, 198, 202, 204, 205, 214, 223, 225, 240, 241, 253, 421, 423, 428, 435, 436, 442, 467, 470, 470, 475, 485, 494, 581, 587, 589, 596, 599, 601, 604, 608, 615, 619, 619, 620, 632, 637, 638, 638, 647, 648, 974, 975, 986, 988, 988, 990, 1051, 1055, 1067, 1075, 1076, 1086, 1092, 1093, 1100, 1117, 1134, 1157, 1168, 1181, 1201, 1207, 1212, 1230], "q = (1, 0, 1/2) ≡ (0, 1, 1/2)": [37, 53, 62, 62, 63, 64, 68, 84, 85, 88, 95, 96, 98, 101, 107, 108, 111, 117, 118, 120, 127, 127, 129, 134, 136, 138, 138, 142, 145, 148, 149, 150, 154, 158, 160, 162, 164, 168, 172, 172, 173, 176, 177, 178, 179, 185, 189, 189, 189, 194, 196, 200, 205, 211, 215, 217, 221, 222, 231, 241, 425, 425, 426, 432, 433, 447, 467, 468, 473, 479, 486, 489, 584, 585, 587, 597, 597, 600, 605, 609, 612, 617, 621, 623, 626, 638, 641, 643, 645, 646, 974, 975, 986, 987, 988, 990, 1058, 1062, 1066, 1068, 1084, 1088, 1091, 1094, 1098, 1105, 1142, 1145, 1178, 1180, 1186, 1189, 1226, 1229], "q = (1/2, 1/2, 1/2)": [38, 55, 60, 63, 69, 69, 76, 84, 87, 94, 94, 95, 99, 107, 108, 109, 112, 116, 117, 120, 122, 124, 127, 132, 135, 136, 137, 139, 140, 143, 144, 148, 151, 154, 156, 158, 163, 164, 166, 169, 174, 176, 178, 183, 186, 187, 188, 191, 193, 194, 199, 201, 201, 214, 218, 219, 223, 224, 233, 243, 425, 425, 428, 430, 431, 447, 467, 469, 473, 479, 482, 490, 584, 584, 591, 591, 596, 601, 610, 610, 612, 616, 621, 624, 625, 638, 638, 641, 647, 649, 974, 975, 987, 987, 988, 988, 1059, 1061, 1066, 1073, 1076, 1077, 1093, 1095, 1123, 1125, 1131, 1132, 1169, 1177, 1183, 1194, 1202, 1244], "q = (1/2, 1/2, 0)": [41, 48, 50, 53, 66, 71, 74, 79, 83, 85, 94, 97, 100, 105, 107, 109, 110, 113, 118, 120, 123, 124, 125, 127, 129, 135, 136, 139, 140, 146, 148, 152, 153, 155, 161, 161, 163, 166, 166, 171, 174, 176, 177, 180, 184, 187, 188, 191, 194, 197, 200, 203, 204, 213, 215, 217, 222, 234, 238, 248, 422, 422, 431, 432, 436, 442, 467, 470, 471, 475, 482, 497, 583, 585, 590, 593, 598, 600, 608, 609, 614, 618, 619, 621, 622, 638, 642, 643, 647, 648, 974, 975, 986, 987, 989, 989, 1053, 1066, 1068, 1070, 1078, 1081, 1090, 1091, 1101, 1106, 1127, 1135, 1173, 1179, 1203, 1207, 1223, 1237]}, "dispersion_cm-1": {"(ζ, 0, 0)": {"ζ = 0": [0, 0, 0, 43, 55, 81, 83, 86, 92, 95, 96, 99, 101, 104, 109, 110, 114, "…", 1180, 1184, 1205, 1230, 1232], "ζ = 1/2*": [42, 43, 48, 60, 62, 70, 76, 76, 83, 90, 95, 98, 101, 103, 104, "…", 1180, 1203, 1208, 1223, 1237], "ζ = 1": [35, 43, 45, 57, 63, 69, 72, 84, 86, 88, 96, 97, 102, 107, 110, "…", 1181, 1201, 1207, 1212, 1231]}, "(0, ζ, 0)": {"ζ = 0": [0, 0, 0, 37, 55, 81, 83, 86, 93, 95, 96, 98, 101, 104, 109, 111, 114, "…", 1180, 1184, 1207, 1211, 1232], "ζ = 1/2*": [24, 28, 40, 52, 54, 76, 79, 82, 86, 90, 96, 97, 104, 105, 107, "…", 1181, 1192, 1210, 1210, 1231], "ζ = 1": [35, 43, 45, 57, 63, 69, 72, 84, 86, 88, 96, 97, 102, 107, 110, "…", 1181, 1201, 1207, 1212, 1231]}, "(0, 0, ζ)": {"ζ = 0": [0, 0, 0, 39, 55, 81, 83, 86, 92, 95, 96, 98, 101, 104, 109, 110, 114, "…", 1180, 1184, 1196, 1225, 1232], "ζ = 1/4*": [25, 31, 41, 49, 63, 80, 82, 87, 90, 94, 97, 100, 100, 104, 108, "…", 1180, 1185, 1197, 1226, 1230], "ζ = 1/2": [32, 53, 54, 66, 70, 74, 80, 80, 91, 93, 94, 104, 104, 109, 109, "…", 1176, 1187, 1197, 1226, 1229]}}, "density_of_states": {"bin_width_cm-1": 100, "percent_of_modes": [11, 34, 8, 0, 11, 5, 11, 0, 0, 5, 7, 6, 2]}, "mean_frequency_cm-1": 451, "mean_frequency_by_element_cm-1": {"K": 127, "Na": 196, "Ce": 129, "S": 681, "O": 498}, "debye_temperature_of_the_mean_frequency_K": 865, "widest_gap_cm-1": 323, "branch_groups": [{"branches": 60, "range_cm-1": [0, 270], "kinetic_energy_percent": {"O": 50, "K": 25, "S": 10}}, {"branches": 6, "range_cm-1": [421, 447], "kinetic_energy_percent": {"O": 99}}, {"branches": 6, "range_cm-1": [466, 498], "kinetic_energy_percent": {"O": 99}}, {"branches": 18, "range_cm-1": [580, 650], "kinetic_energy_percent": {"O": 79, "S": 21}}, {"branches": 2, "range_cm-1": [973, 975], "kinetic_energy_percent": {"O": 99}}, {"branches": 4, "range_cm-1": [985, 991], "kinetic_energy_percent": {"O": 99}}, {"branches": 18, "range_cm-1": [1049, 1245], "kinetic_energy_percent": {"O": 56, "S": 44}}], "zero_point_energy_meV_per_atom": 83.8, "vibrational_free_energy_meV_per_atom": {"50 K": 84, "100 K": 81, "200 K": 70, "298 K": 51, "600 K": -38, "1000 K": -209}, "vibrational_entropy_J_per_K_mol_atoms": {"50 K": 2.1, "100 K": 6.9, "200 K": 15.0, "298 K": 21.2, "600 K": 34.9, "1000 K": 46.5}, "isochoric_heat_capacity_J_per_K_mol_atoms": {"50 K": 4.4, "100 K": 9.4, "200 K": 14.1, "298 K": 17.1, "600 K": 21.7, "1000 K": 23.6}, "isochoric_specific_heat_at_298_K_J_per_g_K": 0.604, "mean_on_site_force_constant_N_per_m": {"K": 43, "Na": 57, "Ce": 180, "S": 1237, "O": 355}, "rms_displacement_along_one_axis_at_298_K_Å": {"K": 0.148, "Na": 0.118, "Ce": 0.088, "S": 0.094, "O": 0.123}, "rms_displacement_along_one_axis_at_0_K_Å": {"K": 0.064, "Na": 0.065, "Ce": 0.035, "S": 0.044, "O": 0.065}, "rms_displacement_by_axis_at_298_K_Å": {"K": {"a": 0.175, "b": 0.126, "c": 0.125}, "Na": {"a": 0.128, "b": 0.109, "c": 0.112}, "Ce": {"a": 0.09, "b": 0.086, "c": 0.087}, "S": {"a": 0.091, "b": 0.09, "c": 0.101}, "O": {"a": 0.119, "b": 0.122, "c": 0.128}}}, "ground_state": {"method": "r²SCAN+U", "program": "dft", "energy_above_hull_meV_per_atom": 0, "magnetic_order": "ferromagnetic", "kind_of_order_is_decided_in_this_method": false}, "notes_on_the_results": {"notes": ["The zone's boundary is listed only where a wave doubles the cell. The softest mode there has 69% of its kinetic energy on K, 13% on Ce and 12% on O, and moves the atoms mostly along a. K moves furthest.", "The forces are those of its calculated ferromagnetic order at 0 K.", "Its d or f orbitals are ordered, and how its modes split depends on which of their states the search found.", "The remaining notes are on the crystal's structure and ground state.", "The magnetic order is undecided, since the lowest states are too close to rank with confidence.", "An order of the f orbitals shifts atoms by up to 0.01 Å, which is averaged out in the structure that is given."]}, "run_times": {"this_property": ["r²SCAN+U single point, 534 runs (spin-polarised): from 2.6 min (38 atoms, 48 k-points) to 39 min (76 atoms, 24 k-points) on 16 vCPUs, summing to 149 h.", "PBEsol+U single point, 2 runs (38 atoms, 3×3×3 k-mesh, spin-polarised): 33 s to 7.1 min each on 16 vCPUs.", "PBEsol+U search for the lowest filling of the orbitals (38 atoms, 6 k-points, spin-polarised, light settings): 11 min on 4 vCPUs (Intel Xeon).", "PBEsol+U relaxation, 2 runs (38 atoms, spin-polarised): 6.0 min (3×3×3 k-mesh, 12 steps) and 6.0 min (80 k-points, 2 steps) on 16 vCPUs (AMD EPYC).", "PBEsol+U single point with band energies, 2 runs (38 atoms, 80 k-points, spin-polarised): 95 s (bands at 23 k-points) and 2.2 min (bands at 66 k-points) on 16 vCPUs (AMD EPYC).", "PBEsol+U DFPT permittivity and Born charges with their ground state (38 atoms, 3×3×3 k-mesh, spin-polarised): 28 min on 16 vCPUs (Intel Xeon).", "phonopy, phonon spectrum and thermal properties from given force constants (38 atoms): 20 s on 4 vCPUs (AMD EPYC).", "phonopy, phonon density of states from given force constants (38 atoms): 9 s on 4 vCPUs (AMD EPYC).", "phonopy, phonon dispersion from given force constants (38 atoms): 2 s on 4 vCPUs (AMD EPYC).", "Together these used 2395 vCPU-hours."]}}